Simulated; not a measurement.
{"formula": "Sc3Au4", "space_group": "I4/mmm", "property": "magnetic moments under pressure", "method": {"name": "r²SCAN, from cells of slightly less and more volume with the shape and atoms relaxed, at 0 K", "program": "dft", "known_error": "In our tests of r²SCAN on three strongly magnetic metals, the net moment's fall with pressure was within 12% of the measured one in two of them, but three times too small in YFe₂, and in 29 crystals whose d ln m/d ln V was 1 or more, another meta-GGA found no magnetic order in half, and typically differed by a factor of two in the rest."}, "notes": ["The values leave out spin–orbit coupling.", "The remaining notes are on the crystal's structure and ground state.", "r²SCAN can give a metal moments that are too large, or that the real one lacks, and can choose the wrong order."], "caution": "The crystal's structure or ground state is in some doubt; see the notes after the results.", "values": {"log_moment_slope_with_log_volume": -0.43, "hydrostatic_bulk_modulus_GPa": 108}, "structure": {"cell": {"a": 3.57, "c": 21.14}, "sites": [["Sc", "2a", 0, 0, 0], ["Sc", "4e", 0, 0, 0.2978], ["Au", "4e", 0, 0, 0.1437], ["Au", "4e", 0, 0, 0.4332]], "relaxed_in": "r²SCAN", "starting_structure": "a calculated one from the Alexandria database"}, "ground_state": {"method": "r²SCAN", "program": "dft", "energy_above_hull_meV_per_atom": 82, "magnetic_order": "antiferromagnetic", "kind_of_order_is_decided_in_this_method": false}, "notes_on_the_results": {"notes": ["With 2% less and more volume (steps of 0.02 in ln V), and the shape and atoms relaxed, in the same magnetic order, the pressure changes by +2.27 and −2.06 GPa, which is a bulk modulus of 108 GPa. Each 1% of volume changes a by 0.36% and c by 0.28%.", "The integral of the spin density's size, which is 0.20 μB per atom, changes by +0.77% when squeezed and by −0.97% when stretched, so d ln m/d ln V is −0.43.", "The remaining notes are on the crystal's structure and ground state.", "The magnetic order is undecided, since the lowest states are too close to rank with confidence."]}, "run_times": {"this_property": ["r²SCAN relaxation in a fixed cell, 5 runs (14 atoms, 392 k-points, spin-polarised): from 21 s (2 steps) to 58 s (3 steps) on 16 vCPUs, summing to 2.9 min."]}}